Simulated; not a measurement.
{"formula": "AuInGeS3", "space_group": "Cmcm", "property": "refractive index and optical absorption", "method": {"name": "r²SCAN by independent particles, moved to HSE06's gap, without excitons, local fields, phonons or spin–orbit coupling", "program": "dft", "known_error": "In our tests on 54 crystals with direct gaps over 1.2 eV, it missed the refractive index measured below the gap by 3% on average, while Abbe numbers were about a quarter too high, and absorption near the edge was often only half the measured."}, "notes": ["If p, d or f levels of Au form a band edge, spin–orbit coupling mixes them, which can shrink the spread between polarisations.", "The onsets share the error of HSE06's gap. In our tests on 150 semiconductors to which it gave 1 to 4 eV, HSE06 missed the measured gap by 0.3 eV on average, and was up to about 1 eV too narrow in ionic ones."], "caution": "Some of these results are doubtful; see the notes after them.", "structure": {"cell": {"a": 3.762, "b": 13.667, "c": 10.082}, "sites": [["Au", "4c", 0, 0.3369, 0.25], ["In", "4a", 0, 0, 0], ["Ge", "4c", 0, 0.6808, 0.25], ["S", "4c", 0, 0.0597, 0.25], ["S", "8f", 0, 0.3684, 0.0223]], "relaxed_in": "r²SCAN", "starting_structure": "a calculated one from the Open Quantum Materials Database"}, "values": {"refractive_index_at_long_wavelengths": 3.22, "electronic_permittivity": 10.4, "refractive_index_at_589_nm": 3.88, "refractive_index_at_589_nm_by_polarisation": {"along a": 3.59, "along b": 3.84, "along c": 4.18}, "birefringence_at_long_wavelengths": 0.342, "birefringence_at_589_nm": 0.593, "abbe_number": null, "onset_of_direct_absorption_at_1_per_μm_eV": 1.52, "onset_above_band_gap_eV": 0.25, "onset_of_direct_absorption_at_10_per_μm_eV": 2.44, "direct_absorption_at_589_nm_per_μm": 2.3, "efficiency_of_an_ideal_solar_cell_0.5_μm_thick_by_direct_absorption_percent": 24.9}, "ground_state": {"method": "r²SCAN", "program": "dft", "energy_above_hull_meV_per_atom": 81, "magnetic_order": "none"}, "notes_on_the_results": {"notes": ["Every transition is moved up by 0.36 eV, which makes the least direct gap 1.30 eV, as in HSE06. The band gap in HSE06 is 1.27 eV, and without phonons nothing is absorbed between the two.", "The transition across r²SCAN's least direct gap, at Γ, is allowed: its Kane energy 2|p|²/m is 1.01 eV, as a mean over polarisations (0.00 along a, 3.0 along b and 0.00 along c).", "Some polarisation reaches 1 per μm at 1.31 eV, and at 2.12 eV all of them do, a spread of 0.81 eV. By axis, it is first reached at 2.12 eV along a, 1.31 eV along b and 2.05 eV along c.", "Up to 8 eV, the mean ε₂, smoothed, has peaks of 11 at 2.7 eV and 18 at 4.4 eV.", "Light of 589 nm lies above the direct gap, so the index there is the real part of a complex one, which we haven't tested and which can change fast with the wavelength. The mean index rises by 1.0108 from 656 to 486 nm, for an Abbe number of 2.9, which doesn't count, since the crystal absorbs at or near those wavelengths.", "Sunlight (AM1.5G) offers 36.7 mA/cm² above the band gap of 1.27 eV, of which a film 500 nm thick on a mirror, with no reflection at its front, absorbs 28.0. With only the radiative loss of a perfect absorber with that gap, a film's efficiency would be 24.9%.", "The remaining notes are on the crystal's structure and ground state.", "At its size, the gap in r²SCAN is typically 20 to 40% too narrow, by our tests, and can be under half the real one."]}, "run_times": {"this_property": ["HSE06 single point with band energies (12 atoms, 81 k-points, bands at 7 k-points): 33 s on 16 vCPUs (AMD EPYC).", "r²SCAN single point with independent-particle optics, 2 runs (12 atoms, 144 k-points): 28 s (1 k-point for the optics, 18 empty bands) and 9.1 min (50 empty bands) on 4 vCPUs (AMD EPYC).", "Together these used 47 vCPU-minutes."]}}